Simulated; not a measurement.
{"formula": "TiCoPd2", "space_group": "P4/mmm", "property": "magnetic ground state among collinear orders", "method": {"name": "r²SCAN", "program": "dft", "known_error": "On metals of V to Ni other than oxides and halides in our tests, it told rightly whether a magnet has a net moment or is an antiferromagnet in 82 of 96, made strong magnets' net moments 14% too large on average, and gave moments to 13 of 22 that have no magnetic order. Its competing phases and elements may have used any of our builds. Put on one zero, their energies agreed within 0.13 meV per atom in nine of ten, but about one magnetic run in fifty ended in another state."}, "notes": ["The moments are spins alone, and a site's is that within a sphere whose radius is about 0.4 of its atom's shortest bond.", "Moments that are too large can reverse the polarisation's sign, as they do in iron.", "r²SCAN puts the magnetic metals Cr, Fe and Co too low in energy beside many of their compounds, so one that has been made can seem unstable, most of all where that element is among its competing phases.", "In our tests r²SCAN made most magnetic metals' net moments too large, a few by over half. A weak moment can be several times too large, and even a large one may not be real."], "caution": "Some of these results are doubtful; see the notes after them.", "structure": {"cell": {"a": 3.81, "c": 3.814}, "sites": [["Ti", "1a", 0, 0, 0], ["Co", "1c", 0.5, 0.5, 0], ["Pd", "2e", 0, 0.5, 0.5]], "relaxed_in": "r²SCAN", "starting_structure": "a calculated one from the Alexandria database"}, "values": {"magnetic_order": "ferrimagnetic", "kind_of_order_is_decided_in_this_method": true, "net_moment_μB_per_formula_unit": 0.83, "magnetisation_T": 0.17, "site_moments_μB": {"Ti": -0.56, "Co": 1.57, "Pd": 0.06}, "spin_polarisation_at_fermi_level_percent": -87, "list_of_orders": [{"order": "the ground state's order (spins opposed in all of the Co–Ti pairs at 2.69 Å, none of the Ti–Ti pairs at 3.81 Å and none of the Co–Co pairs at 3.81 Å)", "energy_meV_per_magnetic_atom": 0}, {"order": "spins opposed in all of the Co–Ti pairs at 2.69 Å, 1/3 of the Ti–Ti pairs at 3.81 Å and 1/3 of the Co–Co pairs at 3.81 Å (0.2 μB on Ti)", "energy_meV_per_magnetic_atom": 6.6}, {"order": "spins opposed in 2/3 of the Co–Co pairs at 3.81 Å (no moment on Ti)", "energy_meV_per_magnetic_atom": 62}]}, "ground_state": {"method": "r²SCAN", "program": "dft", "energy_above_hull_meV_per_atom": 83}, "notes_on_the_results": {"notes": ["By their coarse meshes of k-points, the list's energies can be several meV off.", "The polarisation is averaged over about 0.1 eV, and is negative since it favours the minority spin.", "This is the lowest state found from ten collinear starts. The list's distances and energies, per Co, are from rougher runs with fewer k-points, on the structure relaxed from parallel spins. Some spins of a parallel start turned over by themselves, so there is no relaxed parallel state to compare with. The list leaves out further states, from +91 up."]}}